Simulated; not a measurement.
{"formula": "Cs3SrV2F9", "space_group": "P-3m1", "property": "Bader charges", "method": {"name": "r²SCAN+U (U = 1 eV on V), with Bader's analysis of the density", "program": "our DFT code", "known_error": "In our tests on over 100 crystals, our DFT code's and VASP's mean charges of an element differed by 0.01 e in the median, and by about 0.3 e at most, in perchlorates, where our DFT code's match a calculation with all the electrons."}, "notes": ["A Bader charge is not an oxidation state: in a salt it's usually smaller, and in an alloy it also counts how the atoms share the space.", "Our own script averages the atoms' charges, and gives any maximum of the density on a bond between two like atoms of a non-metal or metalloid to those atoms.", "The remaining notes are on the crystal's structure and ground state.", "In our tests on five chlorides and bromides, the gap in r²SCAN with a U was up to 1.5 eV too narrow. We have tested no fluoride, whose gap may be several eV too narrow.", "r²SCAN+U can choose the wrong magnetic order, or give one to a crystal that really has none."], "structure": {"cell": {"a": 6.248, "c": 7.684}, "sites": [["Cs", "1a", 0, 0, 0], ["Cs", "2d", "1/3", "2/3", 0.3258], ["Sr", "1b", 0, 0, 0.5], ["V", "2d", "1/3", "2/3", 0.846], ["F", "3e", 0.5, 0, 0], ["F", "6i", 0.1783, 0.8217, 0.6843]], "relaxed_in": "r²SCAN+U (U = 1 eV on V)", "starting_structure": "a calculated one from the Alexandria database"}, "values": {"mean_charges_e": {"Cs": 0.9, "Sr": 1.7, "V": 1.62, "F": -0.85}, "mean_basin_volumes_Å3": {"Cs": 30.8, "Sr": 16.1, "V": 10.5, "F": 14.5}}, "ground_state": {"method": "r²SCAN+U", "program": "our DFT code", "energy_above_hull_meV_per_atom": 11, "magnetic_order": "antiferromagnetic"}, "run_times": {"this_property": ["Our DFT code, r²SCAN+U single point with Bader charges (15 atoms, 144 k-points, spin-polarised): 1.9 min on 4 vCPUs (Intel Xeon)."]}}